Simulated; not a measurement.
{"formula": "La2Co5Zn12", "space_group": "R-3m", "property": "electric field gradients and quadrupole couplings", "method": {"name": "r²SCAN", "program": "dft", "known_error": "In our tests on 74 crystals, none a known magnet or with a U, 83 quadrupole couplings lay typically 10% from the measured ones, but small ones can be far off, and in four salts with nearly degenerate d orbitals Fe's Mössbauer splittings were mostly 1.6 to 3 times too large."}, "notes": ["The gradients are for atoms at rest. Vzz is the tensor's principal value of largest size. A coupling is the size of eQVzz/h, for the isotope's tabulated quadrupole moment Q (Stone, IAEA, INDC(NDS)-0833, 2021). A site's number counts its element's sites in the structure's order.", "The gradients are those of the magnetic state, whose order, uneven filling of the orbitals or slight distortion can give a site a gradient or an asymmetry that the structure's symmetry forbids. Where it makes a site's atoms differ, the largest is given. An NQR line leaves out the hyperfine field of that order, which would split it.", "The remaining notes are on the crystal's structure and ground state.", "r²SCAN puts the magnetic metals Cr, Fe and Co too low in energy beside many of their compounds, so one that has been made can seem unstable, most of all where that element is among its competing phases.", "r²SCAN can give a metal moments that are too large, or that the real one lacks, and can choose the wrong order."], "caution": "Some of these results are doubtful; see the notes after them.", "structure": {"cell": {"a": 8.848, "c": 12.865}, "sites": [["La", "6c", 0, 0, 0.3337], ["Co", "6c", 0, 0, 0.1003], ["Co", "9d", 0.5, 0, 0.5], ["Zn", "18f", 0.2825, 0, 0], ["Zn", "18h", 0.1621, 0.8379, 0.1814]], "relaxed_in": "r²SCAN", "starting_structure": "a calculated one from the Alexandria database"}, "values": {"sites": {"La": {"Vzz_1e21_V_per_m2": -1.53, "asymmetry": 0.0, "isotope": "139La", "quadrupole_coupling_size_MHz": 7.62, "highest_NQR_line_MHz": 1.63}, "Co1": {"Vzz_1e21_V_per_m2": 0.1, "asymmetry": 0.0, "Vzz_axis": "along c (towards a neighbouring Co)", "isotope": "59Co", "quadrupole_coupling_size_MHz": 1.03, "highest_NQR_line_MHz": 0.221}, "Co2": {"Vzz_1e21_V_per_m2": -5.81, "asymmetry": 0.27, "Vzz_axis": "at 51° to its shortest bond (to Zn)", "isotope": "59Co", "quadrupole_coupling_size_MHz": 59.0, "highest_NQR_line_MHz": 12.5}, "Zn1": {"Vzz_1e21_V_per_m2": -5.6, "asymmetry": 0.12, "isotope": "67Zn", "quadrupole_coupling_size_MHz": 16.5, "highest_NQR_line_MHz": 4.94}, "Zn2": {"Vzz_1e21_V_per_m2": -2.76, "asymmetry": 0.97, "isotope": "67Zn", "quadrupole_coupling_size_MHz": 8.13, "highest_NQR_line_MHz": 2.16}}}, "ground_state": {"method": "r²SCAN", "program": "dft", "energy_above_hull_meV_per_atom": 72, "magnetic_order": "ferromagnetic"}, "notes_on_the_results": {"notes": ["At Co1, a coarser mesh of k-points changes the gradient by 8%.", "By Löwdin's projections, Co1's d orbitals hold 7.80 electrons, and dxy + dx²−y² − (dxz + dyz)/2 − dz² is −0.06, with z along the axis of Vzz; Co2's d orbitals hold 7.95 electrons, and dxy + dx²−y² − (dxz + dyz)/2 − dz² is −0.18, with z along the axis of Vzz. These counts move charge from anions to cations, so they compare only between sites with like neighbours, and to about 0.03 electron. A positive imbalance makes Vzz more positive, but uneven p orbitals, which aren't counted, often outweigh it.", "At La, Zn1 and Zn2, a coarser mesh of k-points may change the gradient by up to a quarter, or by 0.04 × 10²¹ V/m² where it is small.", "Where the asymmetry is near 1, Vzz's sign and axis say little.", "The remaining notes are on the crystal's structure and ground state.", "The search of magnetic orders also led to another form, with space group C2/m and 15.34 Å³ per atom, which is 3 meV per atom lower."]}, "run_times": {"this_property": ["r²SCAN single point with electric field gradients, with its SCF unconverged, 2 runs (19 atoms, 704 k-points, spin-polarised): 4.8 to 26 min each on 16 vCPUs.", "r²SCAN single point with electric field gradients (19 atoms, 704 k-points, spin-polarised): 12 min on 32 vCPUs (Intel Xeon).", "r²SCAN single point with electric field gradients (19 atoms, 400 k-points, spin-polarised): 5.3 min on 16 vCPUs (AMD EPYC).", "r²SCAN single point (19 atoms, 400 k-points, spin-polarised): 12 min on 16 vCPUs (Intel Xeon).", "Together these used 19 vCPU-hours."]}}